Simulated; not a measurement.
{"formula": "Cs2Ba2US6", "space_group": "C2/m", "property": "effective masses", "method": {"name": "r²SCAN+rVV10 without spin–orbit coupling or phonons, as the bare bands' conductivity masses, averaged over each edge's carriers at 300 K", "program": "The DFT code and BoltzTraP2 26.3.1"}, "notes": ["A carrier's mass is the harmonic mean over directions.", "The distance to the next band is the least at one k-point, among the states within 0.1 eV of the edge.", "A density-of-states mass gives the effective density of states at 300 K, and can lie under the conductivity mass where a band isn't parabolic.", "Values are capped at 50 mₑ. A heavier mass is only rough, and the interpolation's noise can make it far too light.", "In reality an actinide's 5f bands are much changed by spin–orbit coupling and by correlation, which are left out, so the figures for any edge that is made of them are only a rough guide.", "Coordinates of k are in the reciprocal axes of the conventional cell.", "The remaining notes are on the crystal's structure and ground state.", "The gap in r²SCAN+rVV10 is typically 20 to 30% too narrow, by our tests.", "With spin–orbit coupling a gap in r²SCAN+rVV10 is usually too narrow, so it needn't be nearer the real one than the gap without."], "caution": "Some of these results are doubtful; see the notes after them.", "values": {"electron_mass_mₑ": "over 50", "electron_masses_by_direction_mₑ": {"along b": "over 50", "along a": "over 50", "normal to the ab plane": "over 50"}, "electron_density_of_states_mass_mₑ": 29, "effective_density_of_conduction_states_at_300_K_per_cm3": 4e+21, "conduction_bottom_at": "zone-boundary point k = (0, 1, 0.5)", "distance_to_the_next_conduction_band_eV": 0.32, "hole_mass_mₑ": 2.1, "hole_masses_by_direction_mₑ": {"along b": 1.4, "along a": 2.0, "normal to the ab plane": 5.0}, "hole_density_of_states_mass_mₑ": 4.1, "effective_density_of_valence_states_at_300_K_per_cm3": 2.1e+20, "valence_top_at": "zone-boundary point k = (0.5, 0.5, −0.5)", "distance_to_the_next_valence_band_eV": 0.11}, "structure": {"cell": {"a": 7.724, "b": 12.888, "c": 8.351, "beta": 108.25}, "sites": [["Cs", "4g", 0, 0.1796, 0], ["Ba", "4h", 0, 0.3373, 0.5], ["U", "2c", 0, 0, 0.5], ["S", "4i", 0.2059, 0, 0.3111], ["S", "8j", 0.2026, 0.1416, 0.6843]], "relaxed_in": "r²SCAN+rVV10", "starting_structure": "a calculated one from the Alexandria database"}, "ground_state": {"method": "r²SCAN+rVV10", "program": "dft", "energy_above_hull_meV_per_atom": 59, "magnetic_order": "none"}, "notes_on_the_results": {"notes": ["The conduction band comes within 0.02 eV of its bottom at the zone-boundary point k = (0, 1, 0) too.", "Electrons, whose edge lies at the zone-boundary point k = (0, 1, 0.5): 300 mₑ along b, 460 along a and 6500 normal to the ab plane, with a harmonic mean of 530. Their band comes within 0.02 eV of that edge at the zone-boundary point k = (0, 1, 0), where the gap counts as direct. Their density-of-states mass, with all bands and valleys, is 29.2 mₑ. At the edge's own wavevector, the next band lies 0.39 eV higher. Among the states within 0.1 eV of the edge, that vertical distance falls to about 0.32 eV.", "The valence band comes within 0.02 eV of its top at the zone-boundary point k = (0, 1, 0) too.", "With spin–orbit coupling the conduction bottom is at Γ, so the electrons' masses may differ from these.", "The gap of these bands, 1.27 eV, is well under HSE06's with spin–orbit coupling, 2.20, so their edges may be other states than the real ones, or have other shapes."], "on_the_method": {"known_error": "We have no test on bands as narrow as its electrons', whose masses depend strongly on the functional, and whose real carriers often hop as small polarons."}}, "run_times": {"this_property": ["r²SCAN+rVV10 single point with band energies, 5 runs (11 atoms, 3×3×3 k-mesh): from 11 s (bands at 52 k-points) to 22 s (bands at 320 k-points) on 16 vCPUs (AMD EPYC), summing to 82 s.", "BoltzTraP2, band interpolation and Boltzmann transport (11 atoms, 7 bands, 566 irreducible k-points): 6 s on 4 vCPUs (AMD EPYC).", "Together these used 22 vCPU-minutes."]}}